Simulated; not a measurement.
{"formula": "Ba4IrO6", "space_group": "R-3c", "property": "surface energy and band edges", "of": {"face": "(1 0 -1 1)", "terminations": ["O, with 2 Ba at 0.17 Å beneath it as cut", "Ba, with 2 O at 0.37 Å beneath it as cut"]}, "method": {"name": "r²SCAN on a slab", "program": "dft", "known_error": "Magnets with a gap are untested, and on ten faces of other crystals ionisation energies were on average 0.8 eV too low in r²SCAN and 0.4 eV off in HSE06, and up to 1.7 and 1.1 too low."}, "notes": ["Those differ slightly, which adds to the error of any difference between the runs, and can by itself fail a check.", "The slab was started in the crystal's magnetic order, and no other was tried at the face.", "The moments are sizes, for each element's outermost atoms, however deep those lie. Each is within a sphere whose radius is about 0.4 of its atom's shortest bond, so a change in that bond at the face changes the value by that alone.", "The cut breaks 22.9 Ba–O (2.61 to 2.90 Å) and 1.9 Ir–O (2.12 Å) bonds per nm², for the two new faces together.", "The slab's two sides differ, so its energy and stress are their means, and any pair of numbers is in the order of the terminations.", "The slab's atoms weren't shaken in DFT, so any distortion that orders the orbitals at the face may have been missed. In our tests with a U on six faces whose ions have a choice of orbitals, shaking lowered two surface energies, by 12 and 23%.", "The slab is bare and stoichiometric. A learned potential (PET-OMat) chose its cut and starting positions, from which r²SCAN relaxed it, with its middle held. A reconstruction may have been missed.", "The values leave out spin–orbit coupling.", "The remaining notes are on the crystal's structure and ground state.", "The magnetic orders were compared without spin–orbit coupling, which is strong on Ir, and can change which is lowest.", "r²SCAN can choose the wrong magnetic order, or give one to a crystal that really has none."], "caution": "The crystal's structure or ground state is in some doubt; see the notes after the results.", "values": {"mean_surface_energy_J_per_m2": 0.93, "ionisation_energy_eV": [1.82, 2.86], "electron_affinity_eV": [1.46, 2.5], "mean_tensile_surface_stress_averaged_over_directions_N_per_m": 0.6, "outer_atoms_move_out_from_slab_middle_A": [{"O": -0.14}, {"Ba": -0.25}], "moment_within_spheres_of_topmost_atoms_μB": [{"Ir": 0.46}, {"Ir": 0.43}], "their_moment_within_spheres_in_the_crystal_μB": [{"Ir": 0.46}, {"Ir": 0.46}]}, "structure": {"cell": {"a": 10.257, "c": 12.625}, "sites": [["Ba", "6a", 0, 0, 0.25], ["Ba", "18e", 0.3674, 0, 0.25], ["Ir", "6b", 0, 0, 0], ["O", "36f", 0.0219, 0.1764, 0.4065]], "relaxed_in": "r²SCAN", "starting_structure": "a calculated one from the Materials Project", "slab": {"atoms": 132, "thickness_A": 21.9, "surface_cell": {"a": 10.19, "b": 10.3, "gamma": 90.0}}}, "ground_state": {"method": "r²SCAN", "program": "dft", "energy_above_hull_meV_per_atom": 0, "magnetic_order": "antiferromagnetic"}, "notes_on_the_results": {"notes": ["A calculation of the band edges in HSE06 failed.", "Another cut of this face gives 1.01 J/m², as the mean of its two sides.", "Another cut of this face gives 0.99 J/m².", "The remaining notes are on the crystal's structure and ground state.", "A distortion to a lower symmetry strains the crystal by up to 0.7% and shifts atoms by up to 0.04 Å, which is averaged out in the structure that is given.", "The ground state's band edges weren't searched for again with spin–orbit coupling, so its gap with that may be too wide.", "Without a U, the gap in r²SCAN of a compound with moments on an open d shell can be several times too narrow."]}, "run_times": {"this_property": ["The learned potential PET-OMat, first guess at the structure, which DFT may not use (44 atoms): 15 s on 4 vCPUs (AMD EPYC).", "The learned potential PET-OMat, screening and relaxations of candidate slabs, 5 runs: from 8 s (at most 96 atoms) to 6.6 min (at most 200 atoms, 4 faces) on 16 vCPUs, summing to 17 min.", "r²SCAN relaxation in a fixed cell, 4 runs (88 atoms, spin-polarised, cell with vacuum): from 5.8 min (12 k-points, 6 steps) to 11 min (9 k-points, 11 steps) on 16 vCPUs (AMD EPYC), summing to 32 min.", "r²SCAN relaxation in a fixed cell, 2 runs (132 atoms, spin-polarised, cell with vacuum): 6.5 min (12 k-points, 4 steps) and 16 min (6 k-points, 15 steps) on 32 vCPUs (AMD EPYC).", "r²SCAN single point, 17 runs (spin-polarised): from 31 s (44 atoms, 45 k-points) to 15 min (132 atoms, 9 k-points, cell with vacuum) on 16 vCPUs (AMD EPYC), summing to 80 min.", "r²SCAN single point (132 atoms, 36 k-points, spin-polarised, cell with vacuum): 54 min on 32 vCPUs (Intel Xeon).", "r²SCAN single point with band energies, 5 runs (spin-polarised): from 16 s (44 atoms, 12 k-points, bands at 1 k-point) to 15 min (132 atoms, 9 k-points, bands at 14 k-points, cell with vacuum) on 16 vCPUs (AMD EPYC), summing to 44 min.", "HSE06 single point with band energies (44 atoms, 12 k-points, bands at 4 k-points, spin-polarised): 2.7 min on 32 vCPUs (Intel Xeon).", "HSE06 single point, unfinished (88 atoms, 6 k-points, spin-polarised, cell with vacuum): 5.0 h on 32 vCPUs (AMD EPYC).", "r²SCAN relaxation in a fixed cell, 2 runs (132 atoms, 9 k-points, spin-polarised, cell with vacuum): 6.2 h (6 steps) and 7.7 h (7 steps) on 16 vCPUs (AMD EPYC).", "HSE06 single point, out of memory (88 atoms, 4 k-points, spin-polarised, cell with vacuum): 18 s on 32 vCPUs (AMD EPYC).", "HSE06 single point, out of memory (88 atoms, 4 k-points, spin-polarised, cell with vacuum): 15 s on 16 vCPUs (AMD EPYC).", "r²SCAN relaxation in a fixed cell, unfinished (132 atoms, 9 k-points, spin-polarised, cell with vacuum): 11 h on 16 vCPUs (AMD EPYC).", "r²SCAN relaxation in a fixed cell, unfinished (220 atoms, 6 k-points, spin-polarised, cell with vacuum): 11 h on 32 vCPUs (AMD EPYC).", "Together these used 979 vCPU-hours.", "These runs were for 5 cuts of its faces together."]}}